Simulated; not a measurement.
{"title": "On α-AlF₃(01-12) at its fivefold site, Ga(CH₃)₃ hands one CH₃ to one Al atom, and leaves with one of the surface's halogen atoms", "sort": "barrier of a ligand exchange", "process": "A model of a step in thermal atomic layer etching. Materials and reagents are varied systematically, so this pair needn't be a known or workable etch.", "equation": "F* + Ga(CH₃)₃ → CH₃* + GaF(CH₃)₂", "notation": "A star marks what is bound to the surface. Each gas is the one written molecule, though some would condense or form dimers, as those of Al and Ga do strongly.", "surface": "α-AlF₃(01-12) at its fivefold site. The reacting atom is one of the top Al atoms, chosen for its low coordination. It starts with 5 F as neighbours, of which no F is terminal. Only paths that hand the ligand to that atom were searched.", "series": [{"series": "On fluorides and fluorinated surfaces, Ga(CH₃)₃ hands one CH₃ to a metal atom, and leaves with one of the surface's halogen atoms", "what_changes": "the surface", "here": "α-AlF₃(01-12) at its fivefold site"}, {"series": "On surfaces of AlF₃, Ga(CH₃)₃ hands one CH₃ to a metal atom, and leaves with one of the surface's halogen atoms", "what_changes": "the face or the site", "here": "α-AlF₃(01-12) at its fivefold site"}, {"series": "On the fivefold site of the (01-12) face of a trifluoride of corner-sharing octahedra, Ga(CH₃)₃ hands one CH₃ to a metal atom, and leaves with one of the surface's halogen atoms", "what_changes": "the compound", "here": "AlF₃"}, {"series": "On α-AlF₃(01-12) at its fivefold site, a reagent hands one CH₃ to one Al atom, and leaves with one of the surface's halogen atoms", "what_changes": "the reagent", "here": "Ga(CH₃)₃"}, {"series": "On α-AlF₃(01-12) at its fivefold site, M(CH₃)₃ hands one CH₃ to one Al atom, and leaves with one of the surface's halogen atoms", "what_changes": "the central atom M", "here": "Ga"}, {"series": "On α-AlF₃(01-12) at its fivefold site, GaL₃ hands one L to one Al atom, and leaves with one of the surface's halogen atoms", "what_changes": "the ligand L", "here": "CH₃"}], "method": {"slab": "The slab was cut from the crystal, at r²SCAN+rVV10's lattice, as a stoichiometric and nonpolar one whose ending the learned potential PET-MAD chose. Both its sides were relaxed in r²SCAN+rVV10 before its lowest atoms were held. For this record DFT relaxed all but the 56 held atoms of the slab's 192 (Al₄₈F₁₄₄), in a periodic cell of 13.87 by 13.87 Å at 88° (1.92 nm²) that is 30 Å high.", "dft": "Plane-wave PAW DFT, with a cutoff of 570 eV (around which the plane waves fade out), the Γ point alone, Gaussian smearing of 0.02 eV and a dipole correction. Each gas is one molecule in a box, at the same cutoff. Structures were converged on r²SCAN+rVV10's own forces, to 0.03 eV/Å unless a doubt says otherwise, by our optimiser, in which a learned potential only chooses the next point. Each energy is then a single point with a search for lower electronic states, magnetic ones included. The values in HSE06-D3(BJ), rev-vdW-DF2, RPBE and ωB97M-V are such single points on r²SCAN+rVV10's structures, and not those methods' own minima or saddles. RPBE has no dispersion term, so can put a state that dispersion binds, as it does a large adsorbed molecule, far too high.", "search": "Paths were searched with the potential PET-MAD (PET-MAD-S 1.6, learned from r²SCAN without spin), with D3(BJ) added. From 48 choices of reacting atoms it relaxed 278 poses with the bonds half made, tried to climb from 57 of them to saddles, and drove the bonds from 20 other starts, and found 35 paths, repeats included. The choices were of these sorts: Ga goes to a terminal F that isn't bonded to that Al atom; Ga goes to a bridging F of the same Al atom; Ga goes to a bridging F that isn't bonded to that Al atom. 2 of the lowest paths were then tried in the DFT run that gave the path that was first chosen. A lower path, or another reaction altogether, may exist. Any barrier between the gas and the path's start wasn't searched for in DFT. Where a path's products lie above its saddle, it was ranked mostly by their energy in the potential. The potential also searched for deeper bound states, from about 30 starts in which the ligand had already passed.", "warnings": "The optimiser's points go through the program's interface for dynamics, which can warn of a trajectory's energy whenever the search jumps to an unrelated structure. A real change of electronic state at a given structure shows against its single point, and is then listed as a doubt."}, "known_errors": ["This sort missed our check against the temperatures at which chlorosilanes begin to exchange Cl for F on fluoride powders, which tests only an order. Over 14 cases, the path's highest point over the free reagent in r²SCAN+rVV10 put 16 of 22 like pairs (73%) in the measured order, where the mark was 75% and chance gives 50%. No other reagent or sort of surface was tested. Si(CH₃)₄, which doesn't react, lay above SiCl₄ on 5 of the 5 fluorides that have both values, where the mark was 5 of 6. No single step's measured barrier was found.", "A search with twice the effort and another seed led DFT to a highest saddle or a product over 0.1 eV lower in 8 of 28 repeated cases (by up to 1.19 eV), and to another sort of outcome in 3. On bare oxides alone, it found a lower one in 4 of 7. A finer k-mesh changed 14 cases' energies by 0.003 eV on average (0.4% of their mean size), and by at most 0.01.", "Molecules and crystals passed our check of the changes between like cases, against measured or tabulated enthalpies, which include the vibrations that these energies lack. r²SCAN+rVV10's mean errors, with their shares of the enthalpies' mean size, were 0.17 eV (5%) for 19 sublimations of halides, 0.10 eV (9%) for 13 gaseous dimers and adducts, 0.31 eV (33%) for 9 gas reactions that each exchange two to four F for Cl (half of it from InF₃ alone) and 0.33 eV (35%) for 4 reactions that form gaseous acetylacetonates. In the first two groups its values mostly lie above the enthalpies. On r²SCAN+rVV10's structures the four shares were 4, 8, 50 and 52% in HSE06-D3(BJ); 11, 10, 39 and 46% in rev-vdW-DF2; 43, 42, 41 and 53% in RPBE; 4, 5, 35 and 24% in ωB97M-V.", "Energies are electronic ones, extrapolated to no smearing, with no zero-point, thermal or entropy terms and no spin–orbit coupling. They hold for this slab and coverage, and the slab's size wasn't varied for this case."], "doubts": ["Some of these results are doubtful; see the notes after them."], "reacting_bonds": {"site_and_mechanism": "Ga goes to a terminal F that isn't bonded to that Al atom", "bonds_to_form": ["C202–Al16", "Ga193–F183"], "bonds_to_break": ["Ga193–C202"]}, "outcome": "No saddle was found on this path. The atoms were dragged into the product's bonding, and fell out of it when they were let go. So as far as it was followed, this path needs only the rise to the products apart. The rest of the way to the gas wasn't calculated. Off this path, a larger rise is the leaving molecule's desorption (with any later settling of the surface), after the exchange, from the most strongly bound state that a separate search found. ", "values": [{"quantity": "rise with no saddle", "definition": "The energy of the products apart less that of the path's start. r²SCAN+rVV10 found no saddle on the way. The other methods didn't test for one.", "eV": {"r²SCAN+rVV10": 2.97, "HSE06-D3(BJ)": 2.83, "rev-vdW-DF2": 2.57, "RPBE": 1.69, "ωB97M-V": 2.84}, "agreement": "The slab's 4 methods with dispersion span 0.40 eV, or 13% of r²SCAN+rVV10's value."}, {"quantity": "adsorption energy", "definition": "The energy of the path's start less that of the reactants apart. It's negative where the gas binds. That state is a chemically bound adduct, with Ga193–F183 formed. Only places near the reacting sites were searched.", "eV": {"r²SCAN+rVV10": -1.49, "HSE06-D3(BJ)": -1.35, "rev-vdW-DF2": -1.21, "RPBE": -0.2, "ωB97M-V": -1.39}, "agreement": "The slab's 4 methods with dispersion agree on the sign, and span 0.28 eV, or 19% of r²SCAN+rVV10's value. RPBE, without dispersion, has the same sign as r²SCAN+rVV10."}, {"quantity": "reaction energy", "definition": "The energy of the products apart less that of the reactants apart. It's negative where the step releases energy. The surface after was relaxed from this path's end, and may not be in its lowest form.", "eV": {"r²SCAN+rVV10": 1.48, "HSE06-D3(BJ)": 1.48, "rev-vdW-DF2": 1.36, "RPBE": 1.49, "ωB97M-V": 1.45}, "agreement": "The slab's 4 methods with dispersion agree on the sign, and span 0.12 eV, or 8% of r²SCAN+rVV10's value. RPBE, without dispersion, has the same sign as r²SCAN+rVV10."}, {"quantity": "energy of the deepest bound state that a separate search found", "definition": "From the reactants apart. The potential proposed it, and DFT relaxed it. The way into it wasn't calculated. In it the exchange is done, and the molecule that is to leave is still adsorbed. It has the bonds Al16–C202 1.96, Al36–F180 1.75, F180–Ga193 2.02, F183–Ga193 2.00, Ga193–C194 1.93 and Ga193–C198 1.92 Å.", "eV": {"r²SCAN+rVV10": -1.7, "HSE06-D3(BJ)": -1.52, "rev-vdW-DF2": -1.41, "RPBE": -0.39, "ωB97M-V": -1.64}, "agreement": "The slab's 4 methods with dispersion agree on the sign, and span 0.29 eV, or 17% of r²SCAN+rVV10's value. RPBE, without dispersion, has the same sign as r²SCAN+rVV10."}, {"quantity": "rise from that state", "definition": "The energy of the leaving gas and the surface after the step, less that state's. It is the leaving molecule's desorption (with any later settling of the surface), after the exchange, from the most strongly bound state that a separate search found. It matters only if the molecule reaches that state. The other values count from the path's own states.", "eV": {"r²SCAN+rVV10": 3.17, "HSE06-D3(BJ)": 3.0, "rev-vdW-DF2": 2.77, "RPBE": 1.88, "ωB97M-V": 3.09}, "agreement": "The slab's 4 methods with dispersion span 0.40 eV, or 13% of r²SCAN+rVV10's value."}], "notes": ["DFT also converged a saddle of a proposed path, at -0.92 eV from the reactants apart, which isn't on the path that is given."], "states": {"about": "All of these are r²SCAN+rVV10's, unless a key names another method. An atom's number is its place in the cell, and a bonded neighbour is any atom within about 1.3 times the sum of the covalent radii, which at a saddle can be a mere contact. Energies count from the surface before the step, with any arriving gas far away. Stiff vibrations are the harmonic ones above 1300 cm⁻¹, of the atoms around the reacting bonds alone. A slab's gap and edges are those of the whole thin slab at its k-points, surface states and underside included, so they aren't the material's own. Where a molecule has no bound empty level, its LUMO is a state of its box. The dipole is the whole cell's, and is positive where its positive end is on top.", "in_order": [{"state": "the surface before the step", "is": "a minimum", "bonded_neighbours_Å": {"Al16": "F102 1.73, F103 1.75, F101 1.76, F100 1.76, F104 1.76", "F183": "Al45 1.66"}, "bader_charges_e": {"Al16": 2.66, "F183": -0.87}, "gap_eV": {"r²SCAN+rVV10": 6.76, "HSE06-D3(BJ)": 8.2}, "band_edges_from_the_vacuum_eV": {"r²SCAN+rVV10": {"highest_filled": -10.18, "lowest_empty": -3.42}, "HSE06-D3(BJ)": {"highest_filled": -11.37, "lowest_empty": -3.17}}, "dipole_e_Å": 0.0}, {"state": "the arriving gas", "is": "a molecule of GaC₃H₉", "lengths_Å": {"Ga193–C202": 1.96}, "stiff_vibrations_per_cm": [1450, 1454, 3022, 3090, 3118], "bonded_neighbours_Å": {"Ga193": "C194 1.96, C202 1.96, C198 1.96", "C202": "H204 1.09, H203 1.09, H205 1.09, Ga193 1.96"}, "bader_charges_e": {"Ga193": 1.31, "C202": -0.41}, "homo_lumo_gap_eV": {"r²SCAN+rVV10": 5.43, "HSE06-D3(BJ)": 6.16}}, {"state": "the path's start", "is": "a minimum", "energy_eV": -1.49, "lengths_Å": {"C202–Al16": 2.03, "Ga193–F183": 2.07, "Ga193–C202": 2.32}, "stiff_vibrations_per_cm": [1411, 1444, 3019, 3166, 3187], "bonded_neighbours_Å": {"Al16": "F103 1.80, F101 1.81, F104 1.84, F100 1.87, F102 1.87, C202 2.03", "F183": "Al45 1.75, Ga193 2.07", "Ga193": "C198 1.93, C194 1.94, C202 2.32, F183 2.07", "C202": "H205 1.09, H203 1.09, H204 1.09, Al16 2.03, Ga193 2.32"}, "bader_charges_e": {"Al16": 2.62, "F183": -0.86, "Ga193": 1.42, "C202": -0.7, "sum over the atoms from the gas": 0.11}, "gap_eV": {"r²SCAN+rVV10": 5.01, "HSE06-D3(BJ)": 5.86}, "dipole_e_Å": 1.01}, {"state": "the path's end", "is": "no minimum, but the point to which the atoms were dragged", "energy_eV": 1.01, "lengths_Å": {"C202–Al16": 1.96, "Ga193–F183": 1.8, "Ga193–C202": 3.97}, "other_bonds_since_the_reactants": "Al45–F183 parted"}, {"state": "the surface after the step", "is": "a minimum", "lengths_Å": {"C202–Al16": 1.96}, "stiff_vibrations_per_cm": [1436, 1461, 2953, 3055, 3095], "bonded_neighbours_Å": {"Al16": "F103 1.81, F101 1.83, F104 1.85, F102 1.94, F100 1.96, C202 1.96", "C202": "H204 1.09, H205 1.09, H203 1.10, Al16 1.96"}, "bader_charges_e": {"Al16": 2.59, "C202": -0.68}, "gap_eV": {"r²SCAN+rVV10": 4.19, "HSE06-D3(BJ)": 5.11}, "band_edges_from_the_vacuum_eV": {"r²SCAN+rVV10": {"highest_filled": -7.57, "lowest_empty": -3.38}, "HSE06-D3(BJ)": {"highest_filled": -8.27, "lowest_empty": -3.16}}, "dipole_e_Å": 0.27}, {"state": "the leaving gas", "is": "a molecule of GaC₂H₆F", "lengths_Å": {"Ga193–F183": 1.77}, "bonded_neighbours_Å": {"F183": "Ga193 1.77", "Ga193": "F183 1.77, C198 1.94, C194 1.94"}, "bader_charges_e": {"F183": -0.76, "Ga193": 1.49}, "homo_lumo_gap_eV": {"r²SCAN+rVV10": 5.88, "HSE06-D3(BJ)": 6.66}}]}, "structures": {"about": "Positions in Å of the reacting groups and the atoms that hold them, with the vacuum along +z. The minima and saddles are r²SCAN+rVV10's. The slab is periodic in its plane, so two bonded atoms may be printed a cell apart.", "the path's start": "Al16 10.98 3.81 14.82; Al45 14.46 3.85 14.83; F100 12.76 4.14 14.39; F101 10.72 5.60 15.00; F102 10.62 4.11 13.00; F103 9.22 3.51 15.03; F104 11.23 2.06 14.33; F183 14.28 4.17 16.54; Ga193 13.32 3.36 18.18; C194 13.98 1.53 18.18; H195 13.29 0.86 17.66; H196 14.96 1.49 17.71; H197 14.09 1.17 19.20; C198 13.29 4.87 19.39; H199 12.99 5.78 18.87; H200 12.57 4.68 20.19; H201 14.27 5.01 19.84; C202 11.49 3.56 16.77; H203 11.93 4.54 16.95; H204 12.15 2.70 16.59; H205 10.67 3.31 17.43", "the surface after the step": "Al16 11.03 3.82 14.89; Al45 14.47 3.81 14.59; F100 12.84 4.18 14.22; F101 10.73 5.62 14.99; F102 10.64 4.11 13.01; F103 9.25 3.53 15.07; F104 11.24 2.07 14.31; C202 11.75 3.65 16.71; H203 12.53 4.40 16.92; H204 12.17 2.67 16.95; H205 10.98 3.83 17.46", "the deeper bound state": "Al16 11.02 3.83 14.90; Al34 4.06 3.84 14.75; Al36 7.51 3.87 14.81; F100 12.83 4.18 14.28; F101 10.72 5.63 14.99; F102 10.63 4.11 13.02; F103 9.22 3.55 15.09; F104 11.22 2.08 14.33; F180 7.15 4.25 16.48; F183 4.47 3.56 16.43; Ga193 5.83 3.69 17.89; C194 6.33 1.86 18.23; H195 5.66 1.19 17.68; H196 7.36 1.69 17.92; H197 6.25 1.62 19.29; C198 5.39 5.38 18.70; H199 6.28 5.81 19.16; H200 5.02 6.08 17.95; H201 4.63 5.26 19.47; C202 11.67 3.65 16.74; H203 12.35 4.48 17.02; H204 12.17 2.71 16.97; H205 10.85 3.71 17.47"}, "notes_on_the_results": {"doubts": ["Another proposed path, which might be lower, came to nothing in DFT. The path has a hump, at which no saddle was found."]}, "run_times": ["search for a molecule's low forms with the learned potential OrbMol-v2, 2 runs (10 to 13 atoms): 24 to 27 s each on 8 vCPUs (AMD EPYC).", "search for the step's paths with the learned potential PET-MAD and D3(BJ) (205 atoms): 12,380 s on 16 vCPUs (AMD EPYC).", "r²SCAN+rVV10 relaxation, with the learned potential PET-MAD choosing the steps, 17 runs (192 to 205 atoms): 77 to 654 s each on 16 vCPUs (AMD EPYC, AMD EPYC 9755, Intel Xeon, Intel Xeon 6975P-C, Intel Xeon Platinum 8375C).", "r²SCAN+rVV10 single point, with a search for lower electronic states, 23 runs (192 to 205 atoms): 87 to 988 s each on 16 vCPUs (AMD EPYC, AMD EPYC 9755, Intel Xeon, Intel Xeon 6975P-C, Intel Xeon Platinum 8488C).", "r²SCAN+rVV10 relaxation of a molecule in the DFT code, with the learned potential PET-MAD choosing the steps, 3 runs (10 to 13 atoms): 25 to 38 s each on 8 vCPUs (AMD EPYC).", "r²SCAN+rVV10 single point of a molecule in the DFT code, with a search for lower electronic states, 5 runs (10 to 13 atoms): 36 to 56 s each on 8 vCPUs (AMD EPYC, Intel Xeon).", "r²SCAN+rVV10 search for saddles and their ends in the DFT code, with the learned potential PET-MAD choosing the steps, 2 runs (205 atoms): 2,248 to 7,334 s each on 16 vCPUs (AMD EPYC, Intel Xeon Platinum 8488C).", "rev-vdW-DF2 single point of a molecule in the DFT code, with a search for lower electronic states, 4 runs (10 to 13 atoms): 23 to 66 s each on 8 vCPUs (AMD EPYC, Intel Xeon).", "RPBE single point of a molecule in the DFT code, with a search for lower electronic states, 4 runs (10 to 13 atoms): 14 to 24 s each on 8 vCPUs (AMD EPYC).", "HSE06-D3(BJ) single point of a molecule in the DFT code, with a search for lower electronic states, 3 runs (10 to 13 atoms): 41 to 82 s each on 8 vCPUs (AMD EPYC, Intel Xeon).", "ωB97M-V single point of a molecule in the DFT code, with a search for lower electronic states, 2 runs (10 to 13 atoms): 85 to 101 s each on 8 vCPUs (AMD EPYC).", "rev-vdW-DF2 single point, with a search for lower electronic states, 3 runs (192 to 205 atoms): 57 to 199 s each on 16 vCPUs (AMD EPYC, AMD EPYC 9755).", "RPBE single point, with a search for lower electronic states, 3 runs (192 to 205 atoms): 40 to 106 s each on 16 vCPUs (AMD EPYC, Intel Xeon 6975P-C).", "HSE06-D3(BJ) single point, with a search for lower electronic states, 2 runs (192 to 195 atoms): 16 to 19 s each on one H200.", "ωB97M-V single point, with a search for lower electronic states, 2 runs (192 to 195 atoms): 45 to 50 s each on one H200.", "rev-vdW-DF2 single points on 3 structures in the DFT code, with a search for lower electronic states (205 atoms): 992 s on 16 vCPUs (Intel Xeon).", "RPBE single points on 3 structures in the DFT code, with a search for lower electronic states (205 atoms): 243 s on 16 vCPUs (AMD EPYC).", "HSE06-D3(BJ) single points on 3 structures in the DFT code, with a search for lower electronic states (205 atoms): 60 s on one H100.", "ωB97M-V single points on 3 structures in the DFT code, with a search for lower electronic states (205 atoms): 179 s on one H100.", "r²SCAN+rVV10 force constants by finite differences in the DFT code, 7 runs (192 to 205 atoms): 968 to 3,369 s each on 16 vCPUs (AMD EPYC, AMD EPYC 9755, Intel Xeon, Intel Xeon 6975P-C).", "r²SCAN+rVV10 force constants by finite differences in the DFT code, 3 runs (10 to 13 atoms): 226 to 622 s each on 8 vCPUs (AMD EPYC, Intel Xeon).", "search for bound states with the learned potential PET-MAD and D3(BJ), 2 runs (205 atoms): 385 to 555 s each on 16 vCPUs (AMD EPYC, Intel Xeon).", "rev-vdW-DF2 single points on 2 structures in the DFT code, with a search for lower electronic states (205 atoms): 387 s on 16 vCPUs (AMD EPYC 9755).", "RPBE single points on 2 structures in the DFT code, with a search for lower electronic states (205 atoms): 377 s on 16 vCPUs (AMD EPYC 9755).", "HSE06-D3(BJ) single points on 2 structures in the DFT code, with a search for lower electronic states (205 atoms): 43 s on one H100.", "ωB97M-V single points on 2 structures in the DFT code, with a search for lower electronic states (205 atoms): 108 s on one H100.", "HSE06-D3(BJ) single point, with a search for lower electronic states (205 atoms): 25 s on one H100.", "ωB97M-V single point, with a search for lower electronic states (205 atoms): 58 s on one H100.", "search for low forms with the learned potential PET-MAD and D3(BJ) (195 atoms): 1,954 s on 16 vCPUs (Intel Xeon).", "r²SCAN+rVV10 relaxation of a molecule in the DFT code, with the learned potential OrbMol-v2 choosing the steps, 2 runs (10 to 13 atoms): 18 to 20 s each on 16 vCPUs (AMD EPYC).", "HSE06-D3(BJ) single point of a molecule in the DFT code, with a search for lower electronic states (13 atoms): 14 s on one H200.", "ωB97M-V single point of a molecule in the DFT code, with a search for lower electronic states, 2 runs (10 to 13 atoms): 19 to 20 s each on one H200.", "a run of the DFT code that needed more memory (10 atoms): 65 s on 8 vCPUs (AMD EPYC)."]}